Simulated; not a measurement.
{"formula": "Si", "space_group": "Fd-3m", "property": "the optical frequencies, with the atoms that move in each", "method": {"name": "lattice dynamics at Γ, starting from the crystal as relaxed in RPBE", "program": "our DFT code", "run_in": "RPBE", "as_run": ["Our DFT code calculated the vibrations at Γ by perturbation theory in RPBE, for the relaxed crystal."], "in_general": "The harmonic frequencies at the zone centre of the primitive cell are calculated in the ground state's own method and magnetic order, for a metal or an insulator. They leave out the longitudinal shift, anharmonicity and the rest of the zone, so they can't show that a crystal is stable. Against 15 or more crystals' measurements, r²SCAN's and HSE06's highest frequency was typically 2 or 3% off, more if soft. Our DFT code gives the force constants, or VASP the forces on displaced atoms, from which our own scripts take them. The scripts impose the crystal's symmetry and the acoustic sum rule, and find the modes."}, "notes": ["Our DFT code calculated the vibrations at Γ by perturbation theory in RPBE, for the relaxed crystal."], "values": {"lowest_optical_vibration_at_Γ_in_cm⁻¹": 499, "highest_vibration_at_Γ_without_the_longitudinal_shift_in_cm⁻¹": 499}, "structure": {"origin_choice": 2, "cell": {"a": 5.502}, "sites": [["Si", "8a", 0.125, 0.125, 0.125]], "relaxed_in": "RPBE", "starting_structure": "a measured one from the Crystallography Open Database"}, "notes_on_the_results": {"notes": ["Optical vibrations at Γ in cm⁻¹: 499 (×3).", "The root mean square of all the frequencies at Γ, with the three acoustic ones as zero, is 353 cm⁻¹."]}, "run_times": {"this_calculation": ["Our DFT code, RPBE DFPT Γ-point phonons with their ground state (2 atoms, 7×7×7 k-mesh): 1 s on 4 vCPUs (Intel Xeon)."]}}